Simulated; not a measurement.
{"formula": "Ba2Sr3Mg4", "space_group": "P-3m1", "property": "magnetic ground state among collinear orders", "method": {"name": "r²SCAN", "program": "dft", "known_error": "On metals with no moment on V to Ni or in an f shell in our tests, it told rightly whether a magnet has a net moment or is an antiferromagnet in 4 of 7, gave moments to 7 of 18 that have no magnetic order, and made weak magnets' moments several times too large. Its competing phases and elements may have used any of our builds. Put on one zero, their energies agreed within 0.13 meV per atom in nine of ten, but about one magnetic run in fifty ended in another state."}, "notes": ["The moments are spins alone, and a site's is that within a sphere whose radius is about 0.4 of its atom's shortest bond.", "A label such as Sr2 counts that element's sites, in the structure's order.", "The polarisation is averaged over about 0.1 eV."], "caution": "Some of these results are doubtful; see the notes after them.", "values": {"magnetic_order": "ferromagnetic", "kind_of_order_is_decided_in_this_method": false, "net_moment_μB_per_formula_unit": 0.77, "magnetisation_T": 0.024, "site_moments_μB": {"Ba": 0.04, "Sr2": 0.07}, "spin_polarisation_at_fermi_level_percent": 14, "list_of_orders": [{"order": "parallel spins", "energy_meV_per_magnetic_atom": 0}, {"order": "no moments", "energy_meV_per_magnetic_atom": 9.5}]}, "structure": {"cell": {"a": 6.134, "c": 11.464}, "sites": [["Ba", "2d", "1/3", "2/3", 0.2113], ["Sr", "1a", 0, 0, 0], ["Sr", "2d", "1/3", "2/3", 0.5843], ["Mg", "2c", 0, 0, 0.3616], ["Mg", "2d", "1/3", "2/3", 0.9029]], "relaxed_in": "r²SCAN", "starting_structure": "a calculated one from the Alexandria database"}, "ground_state": {"method": "r²SCAN", "program": "dft", "energy_above_hull_meV_per_atom": 69}, "notes_on_the_results": {"notes": ["By their coarse meshes of k-points, the list's energies can be several meV off.", "The magnetic order is undecided, since a rougher run with opposed spins, which are slight within the atomic spheres, ended near or below parallel spins and wasn't followed up. The values are for the lowest of the other states. DFT often gives a metal weak moments that the real one lacks, so this one's may not be real.", "No state is clearly lower than this one, of those found from six collinear starts. The list's distances and energies, per magnetic atom, are from rougher runs with fewer k-points, on the structure relaxed from parallel spins. With the two compared states relaxed and with the full k-points, the best other state lies 5.7 meV per magnetic atom higher. Most of the moment lies outside the spheres of the atoms that count as magnetic, so these energies aren't couplings between those atoms' spins. One rougher run, whose opposed spins are slight within the atomic spheres, ended 2.0 meV per magnetic atom above parallel spins, and isn't counted among the other states. So parallel spins may lead by less or not at all. The atoms that count as magnetic here are all of the Ba and 2/3 of the Sr."]}}